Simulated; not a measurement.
{"formula": "Sr3Sn5", "space_group": "Cmcm", "property": "electric field gradients and quadrupole couplings", "method": {"name": "r²SCAN", "program": "dft", "known_error": "In our tests on 74 crystals, 83 quadrupole couplings of various elements lay typically 10% from the measured ones, and within 25% four times in five, though small ones can be far off."}, "notes": ["The gradients are for atoms at rest. Vzz is the tensor's principal value of largest size. A coupling is the size of eQVzz/h, for the isotope's tabulated quadrupole moment Q (Stone, IAEA, INDC(NDS)-0833, 2021). A site's number counts its element's sites in the structure's order.", "Spin–orbit coupling is left out, which can move the gradients at and beside Sn. In our tests it moved some heavy elements' by next to nothing, and Bi's in Bi₂Se₃ by over half."], "caution": "Some of these results are doubtful; see the notes after them.", "structure": {"cell": {"a": 10.739, "b": 8.663, "c": 10.928}, "sites": [["Sr", "4c", 0, 0.1513, 0.25], ["Sr", "8e", 0.2981, 0, 0], ["Sn", "4c", 0, 0.5479, 0.25], ["Sn", "8f", 0, 0.1863, 0.5541], ["Sn", "8g", 0.1976, 0.7924, 0.25]], "relaxed_in": "r²SCAN", "starting_structure": "a measured one from the Crystallography Open Database"}, "values": {"sites": {"Sr1": {"Vzz_1e21_V_per_m2": 0.81, "asymmetry": 0.96, "Vzz_axis": "along a", "isotope": "87Sr", "quadrupole_coupling_size_MHz": 5.97, "highest_NQR_line_MHz": 0.916}, "Sr2": {"Vzz_1e21_V_per_m2": 1.41, "asymmetry": 0.13, "Vzz_axis": "towards a neighbouring Sn", "isotope": "87Sr", "quadrupole_coupling_size_MHz": 10.4, "highest_NQR_line_MHz": 1.73}, "Sn1": {"Vzz_1e21_V_per_m2": -7.5, "asymmetry": 0.19}, "Sn2": {"Vzz_1e21_V_per_m2": -12.2, "asymmetry": 0.87}, "Sn3": {"Vzz_1e21_V_per_m2": -3.92, "asymmetry": 0.38}}}, "ground_state": {"method": "r²SCAN", "program": "dft", "energy_above_hull_meV_per_atom": 22, "magnetic_order": "none"}, "notes_on_the_results": {"notes": ["At Sn1, Sn2 and Sn3, a coarser mesh of k-points may change the gradient by up to a quarter, or by 0.04 × 10²¹ V/m² where it is small.", "Where the asymmetry is near 1, Vzz's sign and axis say little."]}, "run_times": {"this_property": ["r²SCAN single point with electric field gradients, 2 runs (16 atoms): 12 s (192 k-points) and 22 s (360 k-points) on 16 vCPUs (AMD EPYC)."]}}